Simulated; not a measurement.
{"material": "SrPd2", "space_group": "Fd-3m (227)", "method": "Plane-wave PAW DFT in our DFT code, on a perfect, fully ordered crystal, which may really be disordered, or stable only at another pressure or temperature. The main method, r²SCAN, relaxed it at 0 K within its space group, and searched its primitive cell for a lower electronic or magnetic state. Its Fermi surface is in r²SCAN, PBEsol, LAK (the meta-GGA of Lebeda, Aschebrock and Kümmel), HSE06 and r²SCAN with spin–orbit coupling, all from that structure and any moments, with no further search. Spin–orbit coupling is left out unless it's named. The interpolated bands were cut into sheets at a row of energies, for a thermal mean at 295 K, and Chambers's formula was summed over the electrons' semiclassical orbits on them, without magnetic breakdown. Except in any section on phonons, the scattering isn't calculated. Every state is assumed to have either the same mean free path λ or the same relaxation time, whose size then cancels from the weak-field Hall coefficient. In PBEsol and r²SCAN with spin–orbit coupling the sheets are the program's coarser ones, since the run with the usual ones failed. The Hall tensors for assumed scattering in PBEsol and r²SCAN with spin–orbit coupling, at 295 K, and any bands' parts of them, come instead from further runs, in which our own code summed the weak-field limit of Chambers's formula over the sheets' triangles, with no orbits. Those sheets were cut at the usual accuracy, though in r²SCAN with spin–orbit coupling without the program's optional refinement.", "definitions": "The Hall tensor R is that of E = (R B) × J, and is negative for electrons. Its mean is a third of its trace. The Hall density is 1/|eR|, from that mean, and counts the carriers only for a single round pocket. ρλ is the resistivity times an equal path, and its mean is that of the mean conductivity. The Hall mobility is the size of the mean R over the mean resistivity, so in an anisotropic metal it mixes directions. It's left out where the anisotropy is extreme, or puts it above the mobility for every choice of axes. The ballistic conductance is per area of the named plane. x lies along a, y in the plane of a and b, and z at right angles to both.", "tests": "Our tests, as shares of a Hall tensor's largest component (or of 0.5e-10 m³/C, if that is more), for assumed scattering: in the main method, finer meshes and sheets moved about 4,000 metals' tensors at 0 K by a median 0.3%, about one in 100 by over 10%, and the worst by 56%. Our own sum over the triangles stands in for the orbits where the usual sheets failed, where ρλ differs over tenfold between directions, or where the tensors at 0 and 295 K lie very far apart. In PBEsol, VASP with BoltzTraP2 repeated 131 cells of up to 8 atoms within a median 2.5% for equal paths and 5% for equal times, though a tenth were over about 20% off, and the worst 73%. The finer settings moved the mean transverse magnetoresistance at 100 T nm by a median 0.3% of itself and up to 20%, where it's over 0.001%. HSE06's k-mesh is twice as coarse as the others', and neither it nor the phonons' meshes were tested.", "lab_check": "Our Hall coefficients missed their lab check, which was fixed beforehand for equal paths. In 15 nonmagnetic compounds at room temperature, two of them silicides and none an aluminide, the main method's differed from the measured ones by a median 59%, with one sign wrong, and 5 of 14 elements' signs were wrong too. For equal times the compounds' differed by 57%, with no sign wrong. With the phonons' own scattering they differed by 39%, with no sign wrong, in the 14 that gave a value. Most of the measurements are of films or were read off figures, and three doubtful ones were left out. Other studies of three of our worst misses, which we looked for only afterwards, differ from those used by up to tenfold and lie nearer to ours, so these figures may overstate our errors up to twofold.", "series": ["The Pd–Sr system: Hall coefficients", "Crystals in Fd-3m with 4 Pd and 2 X in the primitive cell: Hall coefficients", "Crystals in Fd-3m with 2 Sr and 4 X in the primitive cell: Hall coefficients"], "doubts": ["Some of these results are doubtful; see the notes after them."], "with_the_phonons'_scattering": "Its phonons weren't calculated, so its stability is unchecked too.", "Hall_coefficient_at_295_K_for_assumed_scattering_1e-10_m3_C": {"r²SCAN": {"equal_mean_free_paths": -17.0, "equal_relaxation_times": 0.351}, "PBEsol": {"equal_mean_free_paths": -4.89, "equal_relaxation_times": 0.0}, "LAK": {"equal_mean_free_paths": -15.2, "equal_relaxation_times": 1.23}, "HSE06": {"equal_mean_free_paths": -16.4, "equal_relaxation_times": 1.4}, "r²SCAN with spin–orbit coupling": {"equal_mean_free_paths": -17.1, "equal_relaxation_times": 0.343}}, "its_mean_for_equal_paths": {"sign": "All 5 methods with a value have it negative, though they share that assumption.", "range_across_methods_1e-10_m3_C": 12.2, "as_percent_of_their_mean_size": 86.0, "equal_times_give_the_opposite_sign_in": ["r²SCAN", "LAK", "HSE06", "r²SCAN with spin–orbit coupling"]}, "from_that_mean": {"PBEsol": {"sign": "as of electrons", "Hall_density_1e22_per_cm3": 1.28, "Hall_density_per_atom": 0.258, "Hall_mobility_for_each_nm_of_path_cm2_V_s": 2.05}}, "by_band_in_r²SCAN_for_equal_paths": {"about": "The bands near the Fermi level, upwards in energy, but for those with next to no part. Two that a screw axis sticks together on a face of the zone count as one.", "bands": [{"percent_of_the_conductivity": 0.0, "part_of_the_mean_Hall_coefficient_1e-10_m3_C": 0.009}, {"percent_of_the_conductivity": 0.0, "part_of_the_mean_Hall_coefficient_1e-10_m3_C": 0.012}, {"percent_of_the_conductivity": 0.2, "part_of_the_mean_Hall_coefficient_1e-10_m3_C": 0.148}, {"percent_of_the_conductivity": 31.5, "part_of_the_mean_Hall_coefficient_1e-10_m3_C": 4.62}, {"percent_of_the_conductivity": 68.3, "part_of_the_mean_Hall_coefficient_1e-10_m3_C": -21.8}]}, "magnetoresistance": {"about": "The rise of the resistivity in a field, in % and to no finer than 0.001, for equal paths. It depends only on the field times the path. A mean is over fields and currents along x, y and z. These values have no lab check.", "transverse_mean": {"r²SCAN": {"100 T nm": 1.3, "1000 T nm": 61.0}, "PBEsol": {"100 T nm": 2.4, "1000 T nm": 84.0}, "LAK": {"100 T nm": 1.3, "1000 T nm": 58.0}, "HSE06": {"100 T nm": 1.2, "1000 T nm": 57.0}, "r²SCAN with spin–orbit coupling": {"100 T nm": 1.3, "1000 T nm": 62.0}}, "longitudinal_mean": {"r²SCAN": {"100 T nm": 0.39, "1000 T nm": 8.0}, "PBEsol": {"100 T nm": 1.2, "1000 T nm": 21.0}, "LAK": {"100 T nm": 0.37, "1000 T nm": 8.1}, "HSE06": {"100 T nm": 0.33, "1000 T nm": 7.2}, "r²SCAN with spin–orbit coupling": {"100 T nm": 0.35, "1000 T nm": 7.7}}}, "Fermi_surface": {"r²SCAN": {"rho_lambda_1e-16_ohm_m2": 31.4, "mean_speed_1e5_m_s": 5.29, "ballistic_conductance_1e15_S_m2": {"(001)": 0.237, "(110)": 0.236, "(111)": 0.243}}, "PBEsol": {"rho_lambda_1e-16_ohm_m2": 23.8, "mean_speed_1e5_m_s": 4.33, "ballistic_conductance_1e15_S_m2": {"(001)": 0.314, "(110)": 0.313, "(111)": 0.316}}, "LAK": {"rho_lambda_1e-16_ohm_m2": 28.9, "mean_speed_1e5_m_s": 5.41, "ballistic_conductance_1e15_S_m2": {"(001)": 0.257, "(110)": 0.257, "(111)": 0.266}}, "HSE06": {"rho_lambda_1e-16_ohm_m2": 30.0, "mean_speed_1e5_m_s": 6.02, "ballistic_conductance_1e15_S_m2": {"(001)": 0.248, "(110)": 0.246, "(111)": 0.256}}, "r²SCAN with spin–orbit coupling": {"rho_lambda_1e-16_ohm_m2": 31.7, "mean_speed_1e5_m_s": 5.22, "ballistic_conductance_1e15_S_m2": {"(001)": 0.235, "(110)": 0.234, "(111)": 0.242}}}, "at_0_K": {"Hall_coefficient_1e-10_m3_C": {"r²SCAN": {"equal_mean_free_paths": -18.3, "equal_relaxation_times": -0.267}}, "largest_change_of_a_component_with_finer_meshes_and_sheets_in_r²SCAN": {"equal_mean_free_paths": {"1e-10_m3_C": 0.026, "percent_of_the_largest_component": 0.1}, "equal_relaxation_times": {"1e-10_m3_C": 0.012, "percent_of_the_largest_component": 4.4}}}, "copper_calculated_likewise": {"Hall_coefficient_at_295_K_1e-10_m3_C": {"with_the_phonons'_scattering": {"r²SCAN": -0.399, "PBEsol": -0.389, "RPBE": -0.477}, "equal_mean_free_paths": {"r²SCAN": -0.357, "PBEsol": -0.358, "LAK": -0.35, "HSE06": -0.375}, "equal_relaxation_times": {"r²SCAN": -0.452, "PBEsol": -0.453, "LAK": -0.444, "HSE06": -0.472}}, "transverse_magnetoresistance_at_100_T_nm_percent": {"r²SCAN": 0.027, "PBEsol": 0.027, "LAK": 0.027, "HSE06": 0.028}}, "structure_in_r²SCAN": {"conventional_cell": {"lengths_A": [7.857, 7.857, 7.857], "angles_deg": [90.0, 90.0, 90.0]}, "primitive_vectors_A": [[0.0, 3.9285, 3.9285], [3.9285, 0.0, 3.9285], [3.9285, 3.9285, 0.0]], "fractional_sites": [["Sr", 0.75, 0.75, 0.75], ["Sr", 0.5, 0.5, 0.5], ["Pd", 0.125, 0.125, 0.125], ["Pd", 0.125, 0.125, 0.625], ["Pd", 0.125, 0.625, 0.125], ["Pd", 0.625, 0.125, 0.125]]}, "notes_on_the_results": {"doubts": ["The mean Hall coefficient's sign depends on the scattering: r²SCAN's for equal paths is the opposite of that for equal times, and so may be wrong."]}, "run_times": ["r²SCAN relaxation of the crystal, with a search for lower electronic states, in our DFT code (6 atoms): 35 s on 32 vCPUs (Intel Xeon).", "r²SCAN Fermi sheets at 295 K, with their orbits in a magnetic field, in our DFT code (6 atoms): 251 s on 16 vCPUs (Intel Xeon).", "r²SCAN Fermi sheets at 0 K, with their orbits in a magnetic field, in our DFT code, 2 runs (6 atoms): 13 to 30 s each on 16 vCPUs (Intel Xeon).", "PBEsol Fermi sheets at 295 K, with their orbits in a magnetic field, in our DFT code, in which at least one calculation stopped for want of memory: 24 s on 16 vCPUs (Intel Xeon).", "PBEsol Fermi sheets at 295 K, with their orbits in a magnetic field, in our DFT code (6 atoms): 35 s on 16 vCPUs (AMD EPYC).", "LAK Fermi sheets at 295 K, with their orbits in a magnetic field, in our DFT code (6 atoms): 37 s on 16 vCPUs (AMD EPYC).", "HSE06 Fermi sheets at 295 K, with their orbits in a magnetic field, in our DFT code (6 atoms): 43 s on 16 vCPUs (Intel Xeon).", "r²SCAN with spin–orbit coupling Fermi sheets at 295 K, with their orbits in a magnetic field, in our DFT code, in which at least one calculation stopped for want of memory: 46 s on 16 vCPUs (AMD EPYC).", "r²SCAN with spin–orbit coupling Fermi sheets at 295 K, with their orbits in a magnetic field, in our DFT code (6 atoms): 29 s on 16 vCPUs (Intel Xeon).", "PBEsol Fermi sheets at 295 K, for the sum over their triangles, in our DFT code, in which at least one calculation stopped for want of memory, 2 runs: 15 to 27 s each on 16 vCPUs (AMD EPYC, Intel Xeon).", "PBEsol Fermi sheets at 295 K, for the sum over their triangles, in our DFT code, 2 runs (6 atoms): 178 to 401 s each on 32 vCPUs (Intel Xeon).", "r²SCAN with spin–orbit coupling Fermi sheets at 295 K, for the sum over their triangles, in our DFT code (6 atoms): 88 s on 16 vCPUs (Intel Xeon)."]}